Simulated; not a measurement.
{"formula": "LiBr", "space_group": "Fm-3m", "property": "the electronic permittivity and Born charges in a chosen functional, on the same structure", "method": {"name": "the electrons' response, starting from the crystal as relaxed in r²SCAN", "program": "our DFT code", "settings": {"functional": "hse06"}, "run_in": "HSE06", "as_run": ["Our DFT code calculated the response to a field by perturbation theory in HSE06, on the structure from r²SCAN."], "by_quantity": ["birefringence: HSE06, on the structure from r²SCAN, of the electrons alone, at long wavelengths; in size", "electronic permittivity: HSE06, on the structure from r²SCAN", "refractive index: HSE06, on the structure from r²SCAN, of the electrons alone, at long wavelengths"], "in_general": "Perturbation theory in the chosen functional, with no U, gives the electrons' response to a uniform field, with local fields and exchange and correlation. The structure and magnetic order stay the ground state's, so a difference between functionals is the electrons' alone. Against about 20 crystals' measurements, the mean permittivity in PBEsol was typically 10% high, in r²SCAN 4% high and in HSE06 2% off, more at narrow gaps. Our DFT code, or in a repeat VASP, gives the permittivity and the Born charges, and our own scripts impose the crystal's symmetry and the charges' sum rule, and take square roots for the indices."}, "notes": ["Our DFT code calculated the response to a field by perturbation theory in HSE06, on the structure from r²SCAN."], "structure": {"cell": {"a": 5.481}, "sites": [["Li", "4a", 0, 0, 0], ["Br", "4b", 0.5, 0.5, 0.5]], "relaxed_in": "r²SCAN", "starting_structure": "a measured one from the Crystallography Open Database"}, "values": {"electronic_permittivity_in_HSE06": 3.24, "refractive_index_in_HSE06": 1.8, "birefringence_in_HSE06": 0}, "notes_on_the_results": {"notes": ["Electronic permittivity ε∞, with the ions held: 3.24. Well below the gap and above the vibrations, the mean gives a refractive index of 1.800.", "Born charges in e, as means over directions: Li +1.24, Br −1.24."]}, "run_times": {"this_calculation": ["Our DFT code, HSE06 single point (2 atoms, 4×4×4 k-mesh): 2 s on 16 vCPUs (Intel Xeon).", "Our DFT code, HSE06 DFPT permittivity and Born charges with their ground state (2 atoms, 4×4×4 k-mesh, 4×4×4 k-mesh for the field's response in a reduced basis, 3×3×3 k-mesh for the exact exchange in that response): 9 s on 16 vCPUs (Intel Xeon).", "Together these used 2.9 vCPU-minutes."]}}